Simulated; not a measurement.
{"formula": "LaNiC2", "space_group": "Cc", "property": "relaxed structure and formation energy", "method": {"name": "r²SCAN", "program": "dft", "known_error": "On alloys and other crystals with few anions or none in our tests, it missed measured formation enthalpies by 0.05 eV per atom and volumes by 1.5% on average. Its competing phases and elements may have used any of our builds. Put on one zero, their energies agreed within 0.13 meV per atom in nine of ten, but about one magnetic run in fifty ended in another state."}, "notes": ["A learned potential took the relaxation's first steps, and DFT finished it. No distortion of lower symmetry was looked for, except any that an order of spins or orbitals brings, so the crystal may be unstable against one.", "The hull is built from a list of measured and predicted phases of these elements, in the same method. Most of those were relaxed by a learned potential and then loosely by DFT, which in a few left the potential's cell as it was.", "In our tests the cohesive energies of 22 transition metals missed by 0.4 eV per atom on average, and a compound carries its elements' errors in proportion.", "The states at the Fermi level are averaged over about 0.1 eV.", "A label such as C1 counts that element's sites, in the structure's order."], "structure": {"cell": {"a": 5.468, "b": 5.486, "c": 7.526, "beta": 102.86}, "sites": [["La", "4a", 0, 0.0801, 0], ["Ni", "4a", 0.0567, 0.4252, 0.6977], ["C", "4a", 0.3328, 0.1804, 0.7778], ["C", "4a", 0.481, 0.0779, 0.9277]], "relaxed_in": "r²SCAN", "before_relaxation": {"source": "a calculated one from the Alexandria database", "space_group": "Cc", "cell": {"a": 5.47, "b": 5.486, "c": 7.55, "beta": 102.64}, "sites": [["La", "4a", 0, 0.0789, 0], ["Ni", "4a", 0.0575, 0.4249, 0.6971], ["C", "4a", 0.332, 0.1809, 0.7779], ["C", "4a", 0.481, 0.0773, 0.9277]]}}, "values": {"formation_energy_eV_per_atom": -0.328, "energy_above_hull_meV_per_atom": 15, "cohesive_energy_eV_per_atom": 6.28, "band_gap_eV": 0.0, "states_at_fermi_level_per_eV_per_atom": 0.41, "unenhanced_sommerfeld_coefficient_mJ_per_K2_per_mol_of_atoms": 0.96, "density_g_per_cm3": 6.69, "volume_Å3_per_atom": 13.76, "magnetic_order": "none", "dimensions_of_bonding": 3, "is_polar": true, "nearest_neighbours_Å": {"C–C": 1.36, "Ni–C": 1.98, "La–C": 2.77}, "neighbours": {"La": "8 C at 2.77 to 2.83 Å and 6 Ni at 3.03 to 3.13 Å [4 more C at 3.70 to 3.78 Å]", "Ni": "4 C at 1.98 to 2.05 Å and 6 La at 3.03 to 3.13 Å", "C1": "1 C at 1.36 Å, 2 Ni at 2.01 and 2.04 Å and 4 La (3 at 2.79 and 1 at 2.83 Å)", "C2": "1 C at 1.36 Å, 2 Ni at 1.98 and 2.05 Å and 4 La at 2.77 to 2.81 Å"}, "shortest_distances_of_other_pairs_Å": {"Ni–Ni": 3.85, "La–La": 3.86}, "lowest_mixture_of_other_formulas": [{"formula": "La2Ni5C3", "space_group": "P4/mbm", "share_of_atoms": 0.5, "formation_energy_eV_per_atom": -0.322, "structure_is_from": "the Materials Project"}, {"formula": "LaC2", "space_group": "I4/mmm", "share_of_atoms": 0.375, "formation_energy_eV_per_atom": -0.322, "structure_is_from": "the Materials Project"}, {"formula": "LaC4", "space_group": "C2/m", "share_of_atoms": 0.125, "formation_energy_eV_per_atom": -0.221, "structure_is_from": "our own calculations"}], "energy_above_that_mixture_meV_per_atom": -19}, "measured": ["Measured on LaNiC2 (Amm2): Sommerfeld coefficient 1.93 mJ/(K² mol of atoms) (from 3.5 to 20 K, from the heat capacity, on a polycrystal).", "Measured on LaNiC2 (Amm2): band gap 0 eV (a metal, no gap).", "Measured on LaNiC2 (CeNiC2 type, Amm2): band gap 0 eV (a metal, no gap)."], "notes_on_the_results": {"notes": ["Through its 8 C, La shares faces with 4 La, edges with 2 La and 8 Ni, and corners with 8 La. Through its 4 C, Ni shares edges with 8 La, and corners with 4 Ni (Ni–C–Ni 146°).", "The formation energy is relative to double hcp La, ferromagnetic fcc Ni and graphite.", "The crystal lies 15 meV per atom above another structure of this formula, one from the Materials Project in space group Amm2. That structure has a formation energy of −0.342 eV per atom and 13.9 Å³ per atom, and is listed with 4 atoms in its primitive cell. On its own mesh of k-points, that structure's gap is zero in r²SCAN. The Materials Project or the COD lists a sample in that space group.", "The relaxed crystal is itself among the listed phases, one built by analogy with a form of LaCoC₂.", "No lower state came from starting with parallel or opposed spins."]}, "run_times": {"relaxation_and_ground_state": ["The learned potential PET-OMat, first guess at the structure, which DFT may not use (8 atoms): 8 s on 4 vCPUs (Intel Xeon).", "r²SCAN single point, 7 runs (8 atoms): from 14 s (300 k-points, light settings) to 28 s (324 k-points, spin-polarised, light settings) on 4 vCPUs (AMD EPYC), summing to 2.2 min.", "r²SCAN single point, 6 runs: from 11 s (16 atoms, 150 k-points, spin-polarised, light settings) to 23 s (16 atoms, 192 k-points, spin-polarised, light settings) on 16 vCPUs, summing to 97 s.", "r²SCAN relaxation (8 atoms, 392 k-points, 5 steps): 14 s on 16 vCPUs (AMD EPYC).", "r²SCAN single point with band energies (8 atoms, 400 k-points, bands at 516 k-points): 17 s on 16 vCPUs (AMD EPYC).", "Together these used 44 vCPU-minutes."]}}